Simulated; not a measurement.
{"formula": "Mg2Ga3Al3", "space_group": "Pmmm", "property": "Bader charges", "method": {"name": "r²SCAN, with Bader's analysis of the density", "program": "our DFT code", "known_error": "In our tests on over 100 crystals, our DFT code's and VASP's mean charges of an element differed by 0.01 e in the median, and by about 0.3 e at most, in perchlorates, where our DFT code's match a calculation with all the electrons."}, "notes": ["Sites are numbered by element in the order of the structure's list, and are given only where an element's atoms differ by 0.05 e or more.", "A Bader charge is not an oxidation state: in a salt it's usually smaller, and in an alloy it also counts how the atoms share the space.", "Our own script averages the atoms' charges, and gives any maximum of the density on a bond between two like atoms of a non-metal or metalloid to those atoms.", "Electrons between the atoms, as in an electride, count as an atom's unless the density has a maximum there."], "structure": {"cell": {"a": 4.014, "b": 4.102, "c": 8.435}, "sites": [["Mg", "2q", 0, 0, 0.2465], ["Ga", "1b", 0.5, 0, 0], ["Ga", "2t", 0.5, 0.5, 0.2581], ["Al", "1d", 0.5, 0, 0.5], ["Al", "1e", 0, 0.5, 0], ["Al", "1g", 0, 0.5, 0.5]], "relaxed_in": "r²SCAN", "starting_structure": "a calculated one from the Alexandria database"}, "values": {"mean_charges_e": {"Mg": 1.57, "Ga": -0.99, "Al": -0.06}, "charges_of_unlike_sites_e": {"Ga1": -0.88, "Ga2": -1.05, "Al1": -0.18, "Al2": 0.1, "Al3": -0.09}, "mean_basin_volumes_Å3": {"Mg": 6.0, "Ga": 23.5, "Al": 18.8}}, "ground_state": {"method": "r²SCAN", "program": "our DFT code", "energy_above_hull_meV_per_atom": 85, "magnetic_order": "none"}, "run_times": {"this_property": ["Our DFT code, r²SCAN single point with Bader charges (8 atoms, 576 k-points): 20 s on 4 vCPUs (AMD EPYC)."]}}